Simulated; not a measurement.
{"formula": "Li2O2", "space_group": "P6_3/mmc", "property": "point defect", "of": {"defect": "F on O's site"}, "method": {"name": "DD-RSH-CAM supercell at one k-point, with the atoms held where r²SCAN left them after a search in PBEsol, and corrected for its size", "program": "VASP 6.6.1, with our DFT code for the band gap and the permittivities, and pydefect 0.10.1 for the correction", "known_error": "Seventeen donors' levels were 0.19 eV from measured ones on average, but the six deeper than 0.1 eV were 0.4 off and the worst 1.7."}, "notes": ["Charges from +1 to −1 were calculated, in a supercell of 96 atoms whose images lie 9.8 Å apart. There, at one k-point, VASP relaxed seven defect structures with PBEsol, and then, with r²SCAN, the best at each charge that the defect held. A relaxation stops, often at its first step in the second functional, once it is predicted to gain under 4 meV more in the first or 8 meV in the second, and that gain is counted. One that runs out of steps may have up to 50 meV left. The size correction (after Kumagai and Oba) uses a static permittivity of 7.2 to 11.5 by axis.", "Only the nearest neighbours are listed, so longer bonds may be left out.", "In our tests on nine oxides of Zn, Cd or main-group metals, DD-RSH-CAM's gap was always wider than the measured one, by 0.7 eV on average. So this gap may be too wide, and levels may lie nearer one edge or both than is given.", "The remaining notes are on the crystal's structure and ground state.", "The gap in r²SCAN is typically 20 to 30% too narrow, by our tests."], "caution": "Some of these results are doubtful; see the notes after them.", "structure": {"cell": {"a": 3.112, "c": 7.595}, "sites": [["Li", "2a", 0, 0, 0], ["Li", "2c", "1/3", "2/3", 0.25], ["O", "4f", "1/3", "2/3", 0.6494]], "relaxed_in": "r²SCAN", "starting_structure": "a calculated one from the Materials Project"}, "values": {"host_band_gap_eV": 7.33, "stable_charges": [0, -1], "further_charges_may_be_stable": true, "transition_levels": [{"charges": "0/-1", "above_valence_band_eV": 3.47, "below_conduction_band_eV": 3.86}]}, "ground_state": {"method": "r²SCAN", "program": "our DFT code", "energy_above_hull_meV_per_atom": 0, "magnetic_order": "none"}, "notes_on_the_results": {"notes": ["VASP then ran DD-RSH-CAM on two of the defect's structures and on the perfect cell, with the atoms held. Those are the states that were stable in r²SCAN or might become so, and the hybrid hasn't tested any other charge. The valence-band top is the perfect cell's highest level, moved by r²SCAN's step from its k-point to the true top, and the gap of 7.3 eV is DD-RSH-CAM's by our DFT code. DD-RSH-CAM's share of exact exchange falls from 100% at short range to 35% at long range, which is the inverse of the crystal's electronic permittivity, and is half way between at 0.3 Å.", "As the Fermi level rises through the gap, the defect's charge goes from 0 to −1. (0/−1) lies 3.47 eV above the valence-band top and 3.86 eV below the conduction-band bottom. No positive state was found to be stable in the gap.", "Counting from the valence-band top, the study from r²SCAN's energies, in HSE06's gap of 4.4 eV, has (0/−1) at 1.59 eV. That puts (0/−1) 2.85 eV below HSE06's conduction-band bottom.", "At a charge of 0, with one unpaired electron and 86% of the atoms' spin on one O, it has 6 Li at 2.01 to 2.04 Å and 1 O at 2.21 Å, where O had 1 O at 1.53 Å and 6 Li at 1.95 to 2.12 Å, and lies 0.3 Å off the site. At a charge of −1, it has 6 Li at 1.91 to 2.07 Å, where O had 1 O at 1.53 Å and 3 Li at 1.95 Å, and lies 0.5 Å off the site.", "At a charge of 0, DD-RSH-CAM leaves a force of 1.4 eV/Å, net of any in the perfect cell, on an atom, so that state might gain up to some tenths of an eV by relaxing.", "The study in r²SCAN has this doubt. By a count of its electrons it could be a donor, but no run at a positive charge gave a state that is counted. r²SCAN's valence band lies above HSE06's, and may cover a donor level. So any level near that band may be wrong, and a positive charge may be stable."]}, "run_times": {"this_property": ["Our DFT code, r²SCAN DFPT permittivity and Born charges with their ground state (8 atoms, 324 k-points, 400-point k-mesh for the field's response in a reduced basis): 41 s on 4 vCPUs (AMD EPYC).", "Our DFT code, RPA@r²SCAN dielectric matrix at one q-point with its ground state (8 atoms, 9 k-points, 572 empty bands, 150 eV screening cutoff): 6 s on 4 vCPUs (Intel Xeon).", "Our DFT code, DD-RSH-CAM single point (8 atoms, 192 k-points): 8 s on 16 vCPUs (AMD EPYC).", "Our DFT code, DD-RSH-CAM's screened stand-in single point with band energies (8 atoms, 192 k-points, bands at 1 k-point): 12 s on 16 vCPUs (Intel Xeon).", "Our DFT code, r²SCAN single point (8 atoms, 192 k-points): 2 s on 4 vCPUs (AMD EPYC).", "Our DFT code, HSE06 single point with band energies (8 atoms, 192 k-points, bands at 1 k-point): 17 s on 16 vCPUs (AMD EPYC).", "Our DFT code, r²SCAN single point with band energies (8 atoms, 324 k-points, bands at 4 k-points): 4 s on 4 vCPUs (AMD EPYC).", "Our DFT code, r²SCAN DFPT Γ-point phonons, permittivity and Born charges with their ground state (8 atoms, 324 k-points, 400-point k-mesh for the field's response in a reduced basis): 61 s on 16 vCPUs (Intel Xeon).", "pydefect, finite-size charge corrections, 7 runs: 2 to 3 s each on 4 vCPUs (AMD EPYC), summing to 18 s.", "Its runs, timed or not, include those on the perfect crystal, and the semilocal search for the defect's structures."]}}